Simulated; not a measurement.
{"formula": "Ca4MgCu", "space_group": "F-43m", "property": "Bader charges", "method": {"name": "r²SCAN, with Bader's analysis of the density", "program": "our DFT code", "known_error": "In our tests on over 100 crystals, our DFT code's and VASP's mean charges of an element differed by 0.01 e in the median, and by about 0.3 e at most, in perchlorates, where our DFT code's match a calculation with all the electrons."}, "notes": ["Sites are numbered by element in the order of the structure's list, and are given only where an element's atoms differ by 0.05 e or more.", "A Bader charge is not an oxidation state: in a salt it's usually smaller, and in an alloy it also counts how the atoms share the space.", "Our own script averages the atoms' charges, and gives any maximum of the density on a bond between two like atoms of a non-metal or metalloid to those atoms.", "Electrons between the atoms, as in an electride, count as an atom's unless the density has a maximum there."], "structure": {"cell": {"a": 14.568}, "sites": [["Ca", "16e", 0.0965, 0.0965, 0.0965], ["Ca", "24f", 0.3097, 0, 0], ["Ca", "24g", 0.5572, 0.25, 0.25], ["Mg", "16e", 0.3274, 0.3274, 0.3274], ["Cu", "16e", 0.8906, 0.8906, 0.8906]], "relaxed_in": "r²SCAN", "starting_structure": "a calculated one from the Alexandria database"}, "values": {"mean_charges_e": {"Ca": 1.1, "Mg": -1.76, "Cu": -2.66}, "charges_of_unlike_sites_e": {"Ca1": 1.22, "Ca2": 0.98, "Ca3": 1.15}, "mean_basin_volumes_Å3": {"Ca": 21.0, "Mg": 55.0, "Cu": 54.2}}, "ground_state": {"method": "r²SCAN", "program": "our DFT code", "energy_above_hull_meV_per_atom": 14, "magnetic_order": "none"}, "run_times": {"this_property": ["Our DFT code, r²SCAN single point with Bader charges (24 atoms, 5×5×5 k-mesh): 27 s on 16 vCPUs (Intel Xeon)."]}}